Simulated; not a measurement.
{"formula": "RbPO3", "space_group": "Cmcm", "property": "Bader charges", "method": {"name": "r²SCAN, with Bader's analysis of the density", "program": "our DFT code", "known_error": "In our tests on over 100 crystals, our DFT code's and VASP's mean charges of an element differed by 0.01 e in the median, and by about 0.3 e at most, in perchlorates, where our DFT code's match a calculation with all the electrons."}, "notes": ["Sites are numbered by element in the order of the structure's list, and are given only where an element's atoms differ by 0.05 e or more.", "A Bader charge is not an oxidation state: in a salt it's usually smaller, and in an alloy it also counts how the atoms share the space.", "Our own script averages the atoms' charges, and gives any maximum of the density on a bond between two like atoms of a non-metal or metalloid to those atoms.", "The remaining notes are on the crystal's structure and ground state.", "The gap in r²SCAN is typically 20 to 30% too narrow, by our tests."], "values": {"mean_charges_e": {"Rb": 0.91, "P": 3.88, "O": -1.6}, "charges_of_unlike_sites_e": {"O1": -1.65, "O2": -1.57}, "mean_basin_volumes_Å3": {"Rb": 28.3, "P": 2.9, "O": 19.0}}, "structure": {"cell": {"a": 5.969, "b": 12.996, "c": 4.83}, "sites": [["Rb", "4c", 0, 0.3459, 0.25], ["P", "4c", 0, 0.0792, 0.25], ["O", "4a", 0, 0, 0], ["O", "8g", 0.215, 0.1372, 0.25]], "relaxed_in": "r²SCAN", "starting_structure": "a calculated one from the Materials Project"}, "ground_state": {"method": "r²SCAN", "program": "our DFT code", "energy_above_hull_meV_per_atom": 67, "magnetic_order": "none"}, "notes_on_the_results": {"notes": ["The basins leave out 6% of the cell, where the density is under 0.001 electrons per bohr³.", "The remaining notes are on the crystal's structure and ground state.", "The crystal lies 67 meV per atom above another structure of this formula, a measured one (COD 2310557) in space group P2_1/c."]}, "run_times": {"this_property": ["Our DFT code, r²SCAN single point with Bader charges (10 atoms, 216 k-points): 18 s on 4 vCPUs (AMD EPYC)."]}}